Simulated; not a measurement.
{"formula": "Ba4PtGa4", "space_group": "P4_2/nmc", "property": "electric field gradients and quadrupole couplings", "method": {"name": "r²SCAN", "program": "dft", "known_error": "These runs use's own PAW data, which differ from the ground state's."}, "notes": ["The gradients are for atoms at rest. Vzz is the tensor's principal value of largest size. A coupling is the size of eQVzz/h, for the isotope's tabulated quadrupole moment Q (Stone, IAEA, INDC(NDS)-0833, 2021).", "Spin–orbit coupling is left out, which can move the gradients at and beside Pt. In our tests it moved some heavy elements' by next to nothing, and Bi's in Bi₂Se₃ by over half.", "We haven't compared a gradient at Pt with measurement, so the known error doesn't cover it."], "caution": "Some of these results are doubtful; see the notes after them.", "values": {"sites": {"Ba": {"Vzz_1e21_V_per_m2": -3.58, "asymmetry": 0.97, "isotope": "137Ba", "quadrupole_coupling_size_MHz": 20.4, "highest_NQR_line_MHz": 11.7}, "Pt": {"Vzz_1e21_V_per_m2": -45.9, "asymmetry": 0.0, "Vzz_axis": "along c"}, "Ga": {"Vzz_1e21_V_per_m2": -2.95, "asymmetry": 0.48, "isotope": "69Ga", "quadrupole_coupling_size_MHz": 12.2, "highest_NQR_line_MHz": 6.32}}}, "structure": {"origin_choice": 2, "cell": {"a": 9.504, "c": 6.487}, "sites": [["Ba", "8g", 0.25, 0.0431, 0.0808], ["Pt", "2a", 0.75, 0.25, 0.75], ["Ga", "8g", 0.25, 0.6, 0.6081]], "relaxed_in": "r²SCAN", "starting_structure": "a calculated one from the Alexandria database"}, "ground_state": {"method": "r²SCAN", "program": "dft", "energy_above_hull_meV_per_atom": 68, "magnetic_order": "none"}, "notes_on_the_results": {"notes": ["By Löwdin's projections in the DFT code, Pt's d orbitals hold 9.01 electrons, and dxy + dx²−y² − (dxz + dyz)/2 − dz² is +0.07, with z along the axis of Vzz. These counts move charge from anions to cations, so they compare only between sites with like neighbours, and to about 0.03 electron. A positive imbalance makes Vzz more positive, but uneven p orbitals, which aren't counted, often outweigh it.", "The gradient at Pt is what is left of large parts that cancel.", "At Ba and Ga, a coarser mesh of k-points may change the gradient by up to a quarter, or by 0.04 × 10²¹ V/m² where it is small.", "Where the asymmetry is near 1, Vzz's sign and axis say little."]}, "run_times": {"this_property": ["r²SCAN single point with electric field gradients (18 atoms, 320 k-points): 2.3 min on 4 vCPUs (Intel Xeon).", "r²SCAN single point with electric field gradients on a coarser k-mesh as a check (18 atoms, 160 k-points): 47 s on 4 vCPUs (Intel Xeon).", "r²SCAN single point (18 atoms, 160 k-points): 18 s on 16 vCPUs (AMD EPYC).", "Together these used 17 vCPU-minutes."]}}